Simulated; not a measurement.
{"material": "amorphous Si₇₇Y₂₃ oxynitride with 47% N", "nominal_atomic_percent": {"N": 28.4, "O": 32.02, "Si": 30.48, "Y": 9.1}, "how_its_cells_were_made": "The learned potential PET-MAD-S 1.6 cooled 6 melts of about 98 atoms (starting temperature 3800 to 4400 K) at 83 to 96 K/ps, with its pressure corrected to DFT's, to 45% of their starting temperature, and then to 300 K in a few ps. VASP, in r²SCAN+rVV10 without spin, then relaxed each glass's atoms and volume at 0 K. Springs kept the hot anions from pairing. So fast a quench leaves more disorder than a real glass has, and the composition may really crystallise or unmix.", "cells": 6, "density": {"method": "The volume that VASP's r²SCAN+rVV10 gave after the learned potential's quench.", "known_error": "It was 4% from the measured density (root mean square) in 45 oxide glasses and dense films.", "g_per_cm3": 3.42}, "thermal_conductivity": {"method": "Calculated by the harmonic theory of Allen and Feldman, in r²SCAN+rVV10 without spin, by our plane-wave PAW DFT code. That relaxed each cell's atoms again at its volume, to 0.003 eV/Å, and found its force constants by perturbation theory, at 500 eV and Γ. They were interpolated to 4×4×4 wavevectors, with the long-ranged forces of the Born charges. A mode's diffusivity sums its couplings to the others by the heat flux, and we gave that sum's delta function a Gaussian's standard deviation of 1.5 to 1.6 meV, which is four spacings of the lower half of the modes. The modes have Bose–Einstein statistics, and the structure is frozen at every temperature. Anharmonicity, the long free paths of sound waves, any electrons' heat and a film's interfaces are left out.", "known_error": "It usually reads low, and it failed its check on films. For about 55 bulk oxide glasses at room temperature, it gave a median 0.8 of the measured value, and 0.65 to 1.1 for eight in ten. About a quarter of those were measured as diffusivities, which we multiplied by our own heat capacities. For 19 oxide and nitride films the median was 0.8 too, but that range was 0.5 to 1.6, and it predicted the changes between one laboratory's films no better than assuming none. In–Zn and In–Ga–Zn oxides read 0.45 to 0.75, and no oxide of Hf or Zr could be checked. Other temperatures are nearly unchecked, and the cold values can be much lower still, as Si₃N₄'s was at 100 K.", "numerical_tests": "In tests on three to fourteen oxide cells each, other k-points, a higher cutoff or HSE06 moved the value at 300 K by under 2%. Twice the atoms moved Al₂O₃'s by 2%, and SiO₂'s by −1 ± 8%. VASP's force constants, with our own sum, agreed within 3% in two cells.", "at_300_k_w_per_m_k": 0.901, "its_standard_error_over_the_cells": 0.02, "by_cell_at_300_k_w_per_m_k": {"1": 0.983, "2": 0.853, "3": 0.938, "4": 0.902, "5": 0.836, "6": 0.895}, "thermal_diffusivity_at_300_k_mm2_per_s": 0.443, "by_temperature_w_per_m_k": {"100 K": 0.395, "150 K": 0.582, "200 K": 0.721, "250 K": 0.824, "300 K": 0.901, "400 K": 1.01, "500 K": 1.07, "600 K": 1.11}}, "minimum_thermal_conductivity": {"method": "Cahill and Pohl's formula, for comparison, with the speeds of sound from Voigt's averages of VASP's r²SCAN+rVV10 elastic constants. For those a learned potential proposed how the ions follow a strain.", "known_error": "For about 75 oxides and nitrides, the value at 300 K was a median 1.0 times the measured one, and 0.7 to 1.6 for eight in ten. Such cells' Young's moduli average about a fifth under the measured ones, so the speeds are probably a tenth low.", "longitudinal_and_transverse_speeds_km_per_s": [7.18, 4.01], "at_300_k_w_per_m_k": 1.3, "at_high_temperature_w_per_m_k": 1.6}, "thermodynamics": {"method": "Our harmonic sums over the same r²SCAN+rVV10 modes of our DFT code, at constant volume.", "known_error": "They weren't checked against measurements. They leave out anharmonicity, expansion, the glass transition and the configurational entropy.", "heat_capacity_j_per_g_k": {"100 K": 0.196, "150 K": 0.322, "200 K": 0.43, "250 K": 0.52, "300 K": 0.595, "400 K": 0.705, "500 K": 0.777, "600 K": 0.825}, "vibrational_entropy_at_300_k_j_per_k_and_mole_of_atoms": 13.7, "zero_point_energy_mev_per_atom": 98.2}, "vibrations": {"method": "Our sums over the same harmonic r²SCAN+rVV10 modes and Allen–Feldman diffusivities of our DFT code, with the cells pooled. A participation ratio is 1 where all atoms share a mode's energy equally.", "known_error": "They weren't checked against measurements. In four cells of various glasses, VASP's wavenumbers agreed within about 5 cm⁻¹ (root mean square). So small a cell describes the lowest band poorly, and overstates a localised mode's participation ratio.", "columns": ["per cent of the modes", "their mean diffusivity in mm²/s", "per cent of the conductivity at 300 K", "their mean participation ratio at Γ", "per cent of the infrared intensity at Γ, by the Born charges of every cell"], "by_wavenumber_per_cm": {"0 to 100": [3.9, 0.904, 12.9, 0.16, 0.4], "100 to 200": [12.5, 0.574, 25.1, 0.3, 2.1], "200 to 300": [13.1, 0.49, 20.9, 0.44, 3.3], "300 to 400": [12.9, 0.433, 16.3, 0.47, 4.5], "400 to 500": [11.8, 0.373, 11.2, 0.44, 9.1], "500 to 600": [8.5, 0.301, 5.5, 0.37, 7.4], "600 to 700": [6.3, 0.228, 2.5, 0.29, 4.9], "700 to 800": [7.5, 0.217, 2.2, 0.26, 13.5], "800 to 900": [6.7, 0.185, 1.3, 0.19, 16.3], "900 to 1000": [7.1, 0.189, 1.1, 0.16, 17.5], "1000 to 1100": [5.5, 0.218, 0.7, 0.14, 12.4], "1100 to 1200": [3.2, 0.198, 0.3, 0.08, 6.5], "1200 to 1300": [1.0, 0.093, 0.0, 0.03, 2.0], "1300 to 1400": [0.1, 0.017, 0.0, 0.02, 0.1]}}, "dielectric_response": {"method": "Perturbation theory in r²SCAN+rVV10 by our DFT code, on a shifted 2×2×2 mesh, with the ions' part from the harmonic modes at Γ. One soft mode can dominate that part in a cell, so these are medians over every cell.", "known_error": "These weren't themselves checked against measurements. In 356 oxide cells both constants were a median 2% above those of a method in VASP, whose static constant erred by about 25% against measured oxides. That one was 1.6 to 1.8 times too high for five of nine films with much La or Zr, and only 0.4 to 0.6 of the four highest measured constants, those of Nb₂O₅, SrTa₂O₆, LaLuO₃ and a bismuth borate.", "electronic_dielectric_constant": 3.53, "static_dielectric_constant": 9.78, "mean_born_charges_e": {"N": -2.37, "O": -2.02, "Si": 3.22, "Y": 3.66}}, "run_times": ["r²SCAN+rVV10 relaxation, perturbation theory with a field and Allen–Feldman sums in our DFT code, 6 runs (96 to 101 atoms): 338 to 384 s each on 16 vCPUs (AMD EPYC)."]}